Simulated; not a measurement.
{"formula": "LaMn2B6", "space_group": "Immm", "property": "plasma frequency and Fermi velocity", "method": {"name": "r²SCAN", "program": "The DFT code and BoltzTraP2 26.3.1", "known_error": "In our tests on 28 metals, its plasma frequencies missed the measured ones by 13% in the median and were mostly too high, most of all in the magnets Fe and FeSn, at 1.7 and 2.6 times the measured."}, "notes": ["BoltzTraP2 interpolated the bands from 530 irreducible k-points. The sums over the Fermi surface are at 300 K, without spin–orbit coupling. The plasma frequency is Drude's, unscreened. All electrons are taken to have one mean free path λ, which isn't calculated. Correlations that make electrons heavier are left out.", "These are the figures of the magnetic order that is given, and can change much with that order.", "The remaining notes are on the crystal's structure and ground state.", "r²SCAN can give a metal moments that are too large, or that the real one lacks, and can choose the wrong order."], "values": {"plasma_frequency_eV": 2.69, "rms_fermi_velocity_1e5_m_per_s": 3.37, "resistivity_times_mean_free_path_1e-16_ohm_m2": 24.4, "lowest_plasma_frequency_eV": 2.33, "highest_plasma_frequency_eV": 2.95, "resistivity_times_mean_free_path_along_best_axis_1e-16_ohm_m2": 21.0, "resistivity_times_mean_free_path_along_worst_axis_1e-16_ohm_m2": 29.8}, "structure": {"cell": {"a": 3.137, "b": 6.652, "c": 8.338}, "sites": [["La", "2a", 0, 0, 0], ["Mn", "4j", 0.5, 0, 0.3436], ["B", "4h", 0, 0.1363, 0.5], ["B", "8l", 0, 0.2308, 0.3018]], "relaxed_in": "r²SCAN", "starting_structure": "a calculated one, made by putting other elements into a structure from the Materials Project or the Crystallography Open Database and relaxing it with the learned potential PET-OMat"}, "ground_state": {"method": "r²SCAN", "program": "dft", "energy_above_hull_meV_per_atom": 30, "magnetic_order": "antiferromagnetic"}, "notes_on_the_results": {"notes": ["The plasma frequency is 2.95 eV along a, 2.76 along b and 2.33 along c, with a root mean square of 2.69. On their own k-mesh, these sums have 0.24 states per eV and atom at the Fermi level.", "The resistivity times λ is 21.0 × 10⁻¹⁶ Ω m² along a, 23.9 along b and 29.8 along c, with a harmonic mean of 24.4."]}, "run_times": {"this_property": ["r²SCAN single point with band energies, 5 runs (18 atoms, 520 k-points, spin-polarised): from 14 s (bands at 84 k-points) to 34 s (bands at 320 k-points) on 16 vCPUs (AMD EPYC), summing to 2.1 min.", "BoltzTraP2, band interpolation and Boltzmann transport, 3 runs (18 atoms): from 4 s (8 bands, 84 irreducible k-points) to 7 s (12 bands, 530 irreducible k-points) on 4 vCPUs (AMD EPYC), summing to 16 s.", "Together these used 35 vCPU-minutes."]}}